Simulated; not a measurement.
{"formula": "C18H13N5", "space_group": "P-1", "property": "band gap", "method": {"name": "HSE06, without phonons or spin–orbit coupling, but for the values that name the coupling", "program": "dft", "known_error": ""}, "notes": ["Coordinates of k are in the reciprocal axes of the conventional cell."], "structure": {"cell": {"a": 7.183, "b": 7.982, "c": 13.147, "alpha": 74.28, "beta": 88.42, "gamma": 80.87}, "sites": [["C", "2i", -0.0046, 0.1262, 0.2487], ["C", "2i", 0.0004, 0.4369, 0.2324], ["C", "2i", 0.0389, 0.2921, 0.191], ["C", "2i", 0.0371, 0.9786, 0.2068], ["C", "2i", 0.0806, 0.5833, 0.6683], ["C", "2i", 0.0872, 0.8928, 0.6525], ["C", "2i", 0.121, 0.4366, 0.6254], ["C", "2i", 0.1248, 0.7484, 0.6109], ["C", "2i", 0.1226, 0.3112, 0.0901], ["C", "2i", 0.2096, 0.7679, 0.5103], ["C", "2i", 0.3211, 0.7873, 0.9619], ["C", "2i", 0.3913, 0.4007, 0.3573], ["C", "2i", 0.402, 0.059, 0.8417], ["C", "2i", 0.4011, 0.2188, 0.3809], ["C", "2i", 0.4581, 0.7848, 0.7891], ["C", "2i", 0.4525, 0.4898, 0.259], ["C", "2i", 0.474, 0.5998, 0.8136], ["C", "2i", 0.4737, 0.1266, 0.3094], ["H", "2i", 0.0333, 0.5641, 0.1884], ["H", "2i", 0.1222, 1.0196, 0.6093], ["H", "2i", 0.2241, 0.8788, 0.9938], ["H", "2i", 0.25, 0.677, 0.9605], ["H", "2i", 0.3171, 0.1143, 0.8982], ["H", "2i", 0.3358, 0.472, 0.4135], ["H", "2i", 0.3525, 0.147, 0.4566], ["H", "2i", 0.3578, 0.1399, 0.7626], ["H", "2i", 0.4276, 0.526, 0.889], ["H", "2i", 0.444, 0.7363, 1.0152], ["H", "2i", 0.4402, 0.6322, 0.2383], ["H", "2i", 0.4492, 0.9329, 0.1463], ["H", "2i", 0.477, 0.9855, 0.3306], ["N", "2i", 0.0735, 0.8584, 0.1726], ["N", "2i", 0.1547, 0.3173, 0.5903], ["N", "2i", 0.1881, 0.3257, 0.0074], ["N", "2i", 0.2756, 0.7842, 0.4277], ["N", "2i", 0.3724, 0.8784, 0.8563]], "relaxed_in": "r²SCAN+rVV10", "starting_structure": "a measured one from the Crystallography Open Database"}, "values": {"band_gap_eV": 1.48, "gap_type": "direct", "valence_top_at": "zone-boundary point k = (0.5, 0, −0.5)", "conduction_bottom_at": "zone-boundary point k = (0.5, 0, −0.5)", "least_direct_gap_eV": 1.48, "band_gap_with_spin_orbit_eV": 1.49}, "ground_state": {"method": "r²SCAN+rVV10", "program": "dft", "energy_above_hull_meV_per_atom": 294, "band_gap_eV": 0.88, "magnetic_order": "none"}, "notes_on_the_results": {"notes": ["The gap with spin–orbit coupling is HSE06's, plus the 0.01 eV that the coupling adds to the gap in r²SCAN on this structure."]}, "run_times": {"this_property": ["HSE06 single point with band energies (72 atoms, 12 k-points, bands at 6 k-points): 62 s on 32 vCPUs (Intel Xeon).", "r²SCAN single point, 2 runs (72 atoms): 13 s (18 k-points) and 39 s (72 k-points) on 16 vCPUs (Intel Xeon).", "r²SCAN single point with band energies, 2 runs (72 atoms, 32 k-points): 33 s (bands at 24 k-points) and 1.8 min (bands at 141 k-points) on 16 vCPUs (Intel Xeon).", "r²SCAN+SOC single point with band energies (72 atoms, 24 k-points, with a search for the band edges over many further k-points): 86 s on 16 vCPUs (Intel Xeon).", "Together these used 1.8 vCPU-hours.", "Of these, the runs added for a study of the band edges with spin–orbit coupling (methods run: r²SCAN, r²SCAN+SOC) used 74 vCPU-minutes.", "A calculation may also rest on runs that weren't added for it."]}}